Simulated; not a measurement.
{"formula": "Eu3WO6(BO3)", "space_group": "P6_3", "property": "effective masses", "method": {"name": "r²SCAN without spin–orbit coupling or phonons, as the bare bands' conductivity masses, averaged over each edge's carriers at 300 K", "program": "The DFT code and BoltzTraP2 26.3.1", "known_error": "We have no test on magnets or on bands as narrow as its electrons' and holes', whose masses depend strongly on the functional, and whose real carriers often hop as small polarons."}, "notes": ["A carrier's mass is the harmonic mean over directions.", "The distance to the next band is the least at one k-point, among the states within 0.1 eV of the edge.", "A density-of-states mass is that of one band with both spins which would hold as many carriers.", "Spin–orbit coupling on its heavy atoms can change the masses markedly.", "The moments are held in their order, which a real crystal may have lost at 300 K. Another order, even of nearly the same energy, can halve or double a heavy mass.", "Values are capped at 50 mₑ. A heavier mass is only rough, and the interpolation's noise can make it far too light.", "The remaining notes are on the crystal's structure and ground state.", "r²SCAN puts Eu's filled 4f levels too high, which narrows the gap of a compound of divalent Eu or closes it, and its volume can be 5% too small. It also binds trivalent Eu too weakly, by about 0.6 eV for each Eu atom beyond its usual error, in our test against measurement.", "Beside the open 4f shell of trivalent Ce, Eu or Yb, the gap in r²SCAN usually opens at the 4f levels, and was 4 to 8 times too narrow in our tests on five oxides.", "r²SCAN can choose the wrong magnetic order, or give one to a crystal that really has none."], "caution": "Some of these results are doubtful; see the notes after them.", "structure": {"cell": {"a": 8.576, "c": 5.391}, "sites": [["Eu", "6c", 0.087, 0.365, 0], ["W", "2b", "1/3", "2/3", 0.5245], ["B", "2a", 0, 0, 0.1513], ["O", "6c", 0.0494, 0.1793, 0.6441], ["O", "6c", 0.1431, 0.6293, 0.7533], ["O", "6c", 0.176, 0.693, 0.3026]], "relaxed_in": "r²SCAN", "starting_structure": "a calculated one from the Materials Project"}, "values": {"electron_mass_mₑ": 41, "electron_masses_by_direction_mₑ": {"in the ab plane": "over 50", "along c": 17}, "electron_density_of_states_mass_mₑ": 16, "effective_density_of_conduction_states_at_300_K_per_cm3": 1.7e+21, "conduction_bottom_at": "K", "distance_to_the_next_conduction_band_of_its_spin_eV": 0.0, "distance_to_the_conduction_bottom_of_the_other_spin_eV": 2.73, "hole_mass_mₑ": 15, "hole_masses_by_direction_mₑ": {"in the ab plane": 20, "along c": 9.6}, "hole_density_of_states_mass_mₑ": 11, "effective_density_of_valence_states_at_300_K_per_cm3": 9.4e+20, "valence_top_at": "Γ", "distance_to_the_next_valence_band_of_its_spin_eV": 0.0, "distance_to_the_valence_top_of_the_other_spin_eV": 0.41}, "ground_state": {"method": "r²SCAN", "program": "dft", "energy_above_hull_meV_per_atom": 14, "magnetic_order": "ferromagnetic", "kind_of_order_is_decided_in_this_method": false}, "notes_on_the_results": {"notes": ["Electrons, whose edge lies at K: 140 mₑ in the ab plane and 16.7 along c, with a harmonic mean of 40.6. Their density-of-states mass, that of one band with both spins which would hold as many carriers as all their valleys do, is 16.3 mₑ. At the edge's own wavevector, the next band of its spin lies 0.04 eV higher. Among the states within 0.1 eV of the edge, that vertical distance falls to zero. The other spin's edge lies about 2.73 eV higher.", "The valence band comes within 0.02 eV of its top at K too.", "HSE06 puts a band edge in another valley, so the masses may differ from these.", "The gap of these bands, 0.44 eV, is well under HSE06's, 3.24, so their edges may be other states than the real ones, or have other shapes.", "The remaining notes are on the crystal's structure and ground state.", "Its Eu has a moment of about 6 μB, which marks it as trivalent, or nearly so. The real trivalent ion has no moment in its ground state, since its orbital moment, which is left out here, cancels its spin. r²SCAN also puts its one empty majority-spin 4f level at or just above the Fermi level, which closes any real gap or makes it far too narrow.", "The magnetic order is undecided, since the lowest states are too close to rank with confidence."]}, "run_times": {"this_property": ["r²SCAN single point with band energies, 7 runs (28 atoms, 252 k-points, spin-polarised): from 69 s (bands at 36 k-points) to 2.4 min (bands at 160 k-points) on 16 vCPUs (AMD EPYC), summing to 13 min.", "BoltzTraP2, band interpolation and Boltzmann transport (28 atoms, 22 bands, 143 irreducible k-points): 9 s on 4 vCPUs (Intel Xeon).", "Together these used 3.5 vCPU-hours."]}}